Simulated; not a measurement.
{"property": "energy of a planar fault", "host": "Pd", "host_structure": "fcc", "fault": "coherent twin boundary on (1 1 1)", "condition": "+2% of biaxial strain", "series": ["The coherent twin boundary on (1 1 1) in fcc Pd, by biaxial strain"], "definition": "The energy is the excess over the perfect crystal, for each unit of the fault's area. The strain lies in the fault's plane, and the crystal is free along the normal.", "method": "r²SCAN, with plane waves and PAW, in a periodic cell of 16 atoms with no vacuum, and two boundaries in its 35 Å. The stacking defines the structure, so none was searched for. The atoms and the cell relaxed along the normal, keeping the threefold symmetry. The plane waves faded out smoothly about a cutoff of 390 eV, with Gaussian smearing of 0.2 eV, and energies are taken to zero width. It was relaxed on 22×22×2 k-points, and its energy is on 39×39×3. r²SCAN gives the perfect crystal a moment of up to 0.39 μB an atom, though it isn't a magnet, so every run was without spin. PBEsol, RPBE and LDA repeated it as single points on r²SCAN's structures, at 360, 360 and 360 eV. The structures were scaled by 0.992 for PBEsol, 1.018 for RPBE and 0.982 for LDA, which brings the pure host to that functional's own volume. There is no spin–orbit coupling, and no vibration or temperature. Neighbours are listed out to 3.37 Å, or to 1.22 times the nearest one's distance if that is more.", "known_errors": "Against measured intrinsic faults in eight fcc metals, three of them from compilations, the median error was 7% (11 mJ/m²) in r²SCAN, 9% in PBEsol and 21% in RPBE. Other stackings weren't checked, nor any hcp metal but Co. Cells half as long again moved 14 faults' energies by 1.2 mJ/m² (0.5%) on average, and at most by 9 (2.5%). A metal's expansion is an estimate, corrected by the finer mesh's stress and a guessed stiffness, and can differ by 0.05 Å from its relaxed structure's. The effect of strain or of carriers hasn't been checked against measurements.", "fault_energy_mJ_per_m2": {"r2SCAN": 89.1, "PBEsol": 89.8, "RPBE": 68.9, "LDA": 98.4}, "agreement": "The methods agree on the sign. They span 29.5, or 34% of their mean size.", "at_the_fault_r2SCAN": {"energy_for_each_cell_of_the_plane_meV": 38.3, "area_of_that_cell_ang2": 6.89, "on_the_coarser_mesh_mJ_per_m2": 87.5, "expansion_along_the_normal_ang": 0.02, "layers_by_cubic_or_hexagonal_stacking": "cccchccccccchccc", "nearest_inequivalent_atoms": [{"element": "Pd", "height_ang": -4.44, "stacking": "cubic", "neighbours_ang": "6 Pd at 2.747, 6 Pd at 2.820", "bader_charge_e": 0.0}, {"element": "Pd", "height_ang": -2.23, "stacking": "cubic", "neighbours_ang": "3 Pd at 2.746, 3 Pd at 2.758, 6 Pd at 2.820", "bader_charge_e": 0.0}, {"element": "Pd", "height_ang": 0.0, "stacking": "hexagonal", "neighbours_ang": "6 Pd at 2.758, 6 Pd at 2.820", "bader_charge_e": -0.01}]}, "perfect_crystal_r2SCAN": {"space_group": "Fm-3m (225)", "unstrained_cell_to_which_the_indices_refer": {"a_ang": 3.91, "b_ang": 3.91, "c_ang": 3.91, "alpha": 90.0, "beta": 90.0, "gamma": 90.0}, "bulk_modulus_at_fixed_shape_and_sites_GPa": 184, "stress_xx_yy_zz_GPa_tension_positive": [4.8, 4.8, 0.0], "atoms": [{"element": "Pd", "neighbours_ang": "6 Pd at 2.748, 6 Pd at 2.820", "bader_charge_e": 0.0}]}, "structure_r2SCAN": {"space_group": "P6_3/mmc (194)", "cell_ang": [[2.82, 0.0, 0.0], [1.41, 2.442, 0.0], [0.0, 0.0, 35.458]], "atoms_ang": ["Pd 0.000 0.000 -0.017", "Pd 2.820 1.628 2.196", "Pd 1.410 0.814 4.409", "Pd 0.000 0.000 6.621", "Pd 2.820 1.628 8.847", "Pd 0.000 0.000 11.073", "Pd 1.410 0.814 13.285", "Pd 2.820 1.628 15.498", "Pd 0.000 0.000 17.712", "Pd 1.410 0.814 19.925", "Pd 2.820 1.628 22.139", "Pd 0.000 0.000 24.350", "Pd 1.410 0.814 26.576", "Pd 0.000 0.000 28.802", "Pd 2.820 1.628 31.014", "Pd 1.410 0.814 33.227"]}, "run_times": ["r²SCAN relaxation of the perfect crystal, in the DFT code (1 atoms): 13 s on 8 vCPUs (AMD EPYC).", "r²SCAN relaxation of a fault, with single points of it and of the perfect crystal, in the DFT code (16 atoms): 283 s on 16 vCPUs (AMD EPYC 9755).", "PBEsol search for the perfect crystal's volume, in the DFT code (1 atoms): 3 s on 8 vCPUs (AMD EPYC).", "PBEsol single points on r²SCAN's structures, in the DFT code (16 atoms): 46 s on 16 vCPUs (AMD EPYC 9755).", "RPBE search for the perfect crystal's volume, in the DFT code (1 atoms): 6 s on 8 vCPUs (AMD EPYC).", "RPBE single points on r²SCAN's structures, in the DFT code (16 atoms): 47 s on 16 vCPUs (AMD EPYC 9755).", "LDA search for the perfect crystal's volume, in the DFT code (1 atoms): 5 s on 8 vCPUs (AMD EPYC).", "LDA single points on r²SCAN's structures, in the DFT code (16 atoms): 44 s on 16 vCPUs (AMD EPYC 9755)."]}